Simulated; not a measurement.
{"formula": "PdPt4Cu", "space_group": "P4/mmm", "property": "orbital make-up of the electronic states", "method": {"name": "r²SCAN, with Löwdin's projections of the states", "program": "our DFT code", "known_error": "In our tests on 61 crystals, our DFT code and VASP agreed within 0.05 eV on a centre and 1 point on a share nine times in ten, but another choice of orbitals often changes a share by 10 to 60% of itself, and typically moves a centre by 0.1 eV, or by 0.3 for an early metal's d and 0.7 for a metal's p."}, "notes": ["Our DFT code projects the states on free atoms' orbitals, made orthogonal by Löwdin's method, and our own script averages over energy, so counts and shares are approximate.", "A shell's centre is the mean energy of the middle 80% of its filled states, over all its element's atoms, and its marks are the means around their 10% and 90% points. Its count includes its share of the bonds, so a formally empty shell has one too.", "Energies are from the Fermi level, and states are counted down to −12 eV. A shell may have gaps between its marks, so its centre is a mean and needn't be a level. Weight in a distant band can pull a mark far out, and the centre too.", "Densities of states are of both spins, and are converged to about 5%, except beside narrow peaks and in dips. Those at the Fermi level are averaged over about 0.1 eV, so beside a steep edge they take in its tail.", "The rest of the states lies in shells that aren't named, such as most elements' outer s, or in no orbital, as between the atoms. Most metals' empty p shells aren't projected on, so their neighbours' counts and shares take in part of that weight.", "These states are calculated without spin–orbit coupling, which would split Pt 5d."], "caution": "The crystal's structure or ground state is in some doubt; see the notes after the results.", "values": {"filled_shells": {"Pd 4d": {"electrons_per_atom": 9.2, "centre_eV": -2.84, "lower_mark_eV": -5.3, "upper_mark_eV": -0.6}, "Pt 5d": {"electrons_per_atom": 9.0, "centre_eV": -3.22, "lower_mark_eV": -5.8, "upper_mark_eV": -0.6}, "Cu 3d": {"electrons_per_atom": 9.7, "centre_eV": -2.42, "lower_mark_eV": -4.2, "upper_mark_eV": -1.0}}, "states_at_the_fermi_level_per_eV_per_atom": 1.42, "mean_states_per_eV_per_atom_in_ranges_from_the_fermi_level": {"−1.5 to 0 eV": 1.48, "−0.3 to 0 eV": 1.61, "0 to 0.3 eV": 1.0, "0 to 1.5 eV": 0.47}, "shares_at_the_fermi_level_percent": {"Pt 5d": 68, "Pd 4d": 21, "Cu 3d": 6, "the rest": 5}, "states_at_the_fermi_level_per_eV_per_atom_of_its_element": {"Pd 4d": 1.75, "Pt 5d": 1.45, "Cu 3d": 0.5}}, "structure": {"cell": {"a": 2.756, "c": 11.544}, "sites": [["Pd", "1a", 0, 0, 0], ["Pt", "2g", 0, 0, 0.3456], ["Pt", "2h", 0.5, 0.5, 0.1712], ["Cu", "1d", 0.5, 0.5, 0.5]], "relaxed_in": "r²SCAN", "starting_structure": "a calculated one from the Alexandria database"}, "ground_state": {"method": "r²SCAN", "program": "our DFT code", "energy_above_hull_meV_per_atom": 47, "magnetic_order": "ferromagnetic", "kind_of_order_is_decided_in_this_method": false}, "notes_on_the_results": {"notes": ["Within 1.5 eV of the Fermi level the density of states, per eV and atom and averaged over about 0.1 eV, is highest (1.70) at −0.25 eV. Within 1.5 eV of the Fermi level it is lowest (0.24) at the upper end of that range.", "The remaining notes are on the crystal's structure and ground state.", "The magnetic order is undecided, since the lowest states are too close to rank with confidence. DFT often gives a metal weak moments that the real one lacks, so this one's may not be real.", "Spin–orbit coupling takes the ground state's largest spin moment from 0.34 to 0.09 μB."]}, "run_times": {"this_property": ["Our DFT code, r²SCAN single point with density of states (6 atoms, 507 k-points, 3,456-point k-mesh for the density of states, spin-polarised): 16 s on 16 vCPUs (AMD EPYC)."]}}